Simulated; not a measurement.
{"material": "Rh on 3C-SiC(001)", "family": "contacts to silicon carbide", "design": {"semiconductor": "3C-SiC", "face": "(001)", "contact": "Rh"}, "name": "Rh on 3C-SiC(001)", "semiconductor": "3C-SiC", "semiconductor_face": "(001)", "contact": "Rh", "contact_structure": "fcc", "contact_space_group": "Fm-3m", "spin": "none, so any magnetic order is left out", "terminating_element": null, "segregated_element": null, "method": "Periodic cells of alternating semiconductor and contact, each with two interfaces and its own orientation of the contact, which takes the strain. The learned potential PET-MAD chose each cell's endings and arrangement. Our DFT code then relaxed all but the semiconductor's middle in r²SCAN (PAW, 480 eV). A barrier joins r²SCAN's Fermi level to the bulk's HSE06 band edges through the electrostatic potential in that middle, with spin–orbit coupling in the valence edge. It and the interface energy are means of the cell's two interfaces. The interface energy is against the bulk semiconductor and the strained contact, whose strain energy is the learned potential's, at the chemical potentials given, which are in the middle of any range that is left free, and against the pure element for any added atoms. That with no reservoir has each cell at the potentials that favour it least, of those that the two crystals allow. A relaxation has settled once its forces are under 0.12 eV/Å and the next step promises under 0.03 eV, or once they are under 0.35 eV/Å and two steps have gained under 0.03 eV.", "check_against_measurements": {"summary": "This method failed its comparison with measurements on such contacts. Against 8 published barriers of cleanly laid or reacted contacts on bare 6H-SiC, it was 0.39 eV off (root mean square), and 0.18 eV too high on average. Seven more, on oxygen-covered 3C-SiC, were 0.71 eV too low. Over all 15, the difference between two contacts was 0.51 eV off, which is worse than the 0.41 eV of predicting none, and had the right sign in only 12 of 23 pairs that differ by 0.2 eV or more. Most compounds, and interface energies, are unchecked. The calculated gaps are 0.11 to 0.14 eV under the measured ones in Hara's thesis (Kyoto University). So these values are this method's, and aren't known to be a real contact's.", "properties": {}}, "notes": ["with one cell, the barrier is that of the arrangement found, and another search could give a different one", "every interface is clean and at 0 K; the search lets the outer 3 to 4 Å of each crystal mix, which for a reactive metal can take up most or all of the contact, as that may be only 11 Å thick", "the search is short and can miss the lowest arrangement, and the barriers have no image lowering or band bending", "the k-mesh is shifted to leave out the zone's centre, so states at a band's very edge aren't sampled; a negative barrier means that the Fermi level lies in the band, and its size is rough", "VASP supplied the band edges' small steps from the k-mesh to the true extrema, and the spin–orbit shift"], "electron_barrier_eV": 0.86, "hole_barrier_eV": 1.36, "hse06_band_gap_eV": 2.22, "interface_energy_J_per_m2": 0.44, "interface_energy_with_no_reservoir_J_per_m2": 0.89, "values_are": "means over the cells", "cells_without_a_result": 0, "barrier_standard_error_eV": 0.27, "barrier_standard_error_is": "from the 0.27 eV by which such a contact's cells usually scatter", "chemical_potentials_against_the_elements_eV": {"Si": -0.36, "C": -0.36, "Rh": 0.0}, "cells": [{"contact_face": "(100)", "contact_strains_percent": [2.5, 2.5], "area_angstrom2": 37.9, "formula": "C36Rh35Si42", "electron_barrier_eV": 0.86, "hole_barrier_eV": 1.36, "interface_energy_J_per_m2": 0.44, "k_mesh": [4, 4, 1], "largest_force_eV_per_angstrom": 0.078, "relaxation_settled": true, "thickest_mixed_layer_angstrom": 0.5, "contact_atoms": 35, "contact_atoms_over_3.6_angstrom_from_the_semiconductors": 19, "structure_from_the_learned_potential": {"lattice_angstrom": [[6.157, 0.0, 0.0], [0.0, 6.157, 0.0], [-1.23, 2.444, 35.412]], "species": ["Rh", "Rh", "Rh", "Rh", "Rh", "Rh", "Si", "Rh", "Rh", "Rh", "Rh", "Si", "Si", "Si", "Si", "C", "C", "C", "C", "Si", "Si", "Si", "Si", "C", "C", "C", "C", "Si", "Si", "Si", "Si", "C", "C", "C", "C", "Si", "Si", "Si", "Si", "C", "C", "C", "C", "Si", "Si", "Si", "Si", "C", "C", "C", "C", "Si", "Si", "Si", "Si", "C", "C", "C", "C", "Si", "Si", "Si", "Si", "C", "C", "C", "C", "Si", "Si", "Si", "Si", "C", "C", "C", "C", "Si", "Si", "Si", "Si", "C", "C", "C", "C", "Si", "Si", "Si", "Si", "Rh", "Rh", "Rh", "Rh", "Si", "Rh", "Rh", "Rh", "Rh", "Rh", "Rh", "Rh", "Rh", "Rh", "Rh", "Rh", "Rh", "Rh", "Rh", "Rh", "Rh", "Rh", "Rh", "Rh", "Rh", "Rh"], "cartesian_positions_angstrom": [[2.767, 0.622, -14.606], [0.314, 5.546, -14.603], [4.047, 4.287, -14.576], [5.187, 1.881, -14.574], [1.544, 3.083, -14.406], [4.62, 0.005, -12.842], [1.539, 0.006, -12.692], [0.101, 4.327, -12.149], [2.978, 1.839, -12.152], [2.952, 4.38, -12.117], [0.129, 1.79, -12.116], [4.618, 1.567, -10.438], [4.615, 4.6, -10.437], [1.522, 4.578, -10.318], [1.559, 1.592, -10.318], [4.616, 6.162, -9.324], [1.54, 0.006, -9.27], [4.617, 3.083, -9.264], [1.54, 3.084, -9.178], [6.143, 0.007, -8.195], [3.092, 6.16, -8.193], [6.138, 3.082, -8.155], [3.098, 3.083, -8.154], [6.15, 4.632, -7.085], [3.086, 1.534, -7.082], [3.088, 4.631, -7.081], [6.147, 1.534, -7.082], [1.54, 4.625, -5.997], [1.538, 1.536, -5.997], [4.62, 4.626, -5.986], [4.617, 1.535, -5.986], [1.539, 0.002, -4.9], [1.539, 3.08, -4.907], [4.617, 0.002, -4.892], [4.617, 3.081, -4.901], [3.079, 3.079, -3.81], [3.079, 0.0, -3.81], [6.157, 3.079, -3.81], [6.157, 0.0, -3.81], [3.079, 4.618, -2.721], [3.079, 1.539, -2.721], [6.157, 4.618, -2.721], [6.157, 1.539, -2.721], [4.618, 1.539, -1.633], [4.618, 4.618, -1.633], [1.539, 1.539, -1.633], [1.539, 4.618, -1.633], [4.618, 3.079, -0.544], [4.618, 0.0, -0.544], [1.539, 3.079, -0.544], [1.539, 0.0, -0.544], [0.0, 0.0, 0.544], [0.0, 3.079, 0.544], [3.079, 0.0, 0.544], [3.079, 3.079, 0.544], [0.0, 1.539, 1.633], [0.0, 4.618, 1.633], [3.079, 1.539, 1.633], [3.079, 4.618, 1.633], [1.539, 4.618, 2.721], [1.539, 1.539, 2.721], [4.618, 4.618, 2.721], [4.618, 1.539, 2.721], [1.539, 0.0, 3.81], [1.539, 3.079, 3.81], [4.618, 0.0, 3.81], [4.618, 3.079, 3.81], [3.083, 3.078, 4.906], [3.084, -0.002, 4.898], [6.153, 3.078, 4.907], [6.152, -0.0, 4.898], [3.086, 1.53, 5.992], [6.149, 4.625, 5.992], [3.088, 4.624, 5.994], [6.148, 1.531, 5.994], [1.539, 4.633, 7.067], [1.541, 1.517, 7.067], [4.616, 1.523, 7.106], [4.621, 4.627, 7.106], [1.54, 3.075, 8.091], [1.54, 6.154, 8.176], [4.618, 3.074, 8.184], [4.618, 6.153, 8.234], [0.047, 3.057, 9.231], [3.033, 3.094, 9.232], [3.058, -0.003, 9.349], [0.025, 6.152, 9.349], [2.84, 1.657, 11.029], [0.248, 4.487, 11.029], [0.299, 1.634, 11.059], [2.785, 4.512, 11.064], [4.623, 3.072, 11.599], [4.623, 6.149, 11.753], [1.544, 3.068, 13.321], [0.341, 5.578, 13.492], [2.741, 0.552, 13.484], [4.004, 4.295, 13.511], [5.239, 1.844, 13.512], [5.883, 3.693, 15.285], [3.351, 2.44, 15.283], [0.956, 1.253, 15.299], [4.619, 6.153, 15.323], [2.128, 4.872, 15.298], [4.0, 4.288, 17.154], [1.524, 3.053, 17.174], [5.237, 1.865, 17.161], [2.781, 0.582, 17.161], [0.314, 5.546, 17.156], [2.13, 4.941, 19.026], [5.84, 3.725, 19.04], [3.39, 2.446, 18.995], [0.93, 1.182, 19.042], [4.652, 6.117, 19.022]]}, "structure_relaxed_in_r2scan": {"lattice_angstrom": [[6.157, 0.0, 0.0], [0.0, 6.157, 0.0], [-1.243, 2.453, 35.397]], "species": ["Rh", "Rh", "Rh", "Rh", "Rh", "Rh", "Si", "Rh", "Rh", "Rh", "Rh", "Si", "Si", "Si", "Si", "C", "C", "C", "C", "Si", "Si", "Si", "Si", "C", "C", "C", "C", "Si", "Si", "Si", "Si", "C", "C", "C", "C", "Si", "Si", "Si", "Si", "C", "C", "C", "C", "Si", "Si", "Si", "Si", "C", "C", "C", "C", "Si", "Si", "Si", "Si", "C", "C", "C", "C", "Si", "Si", "Si", "Si", "C", "C", "C", "C", "Si", "Si", "Si", "Si", "C", "C", "C", "C", "Si", "Si", "Si", "Si", "C", "C", "C", "C", "Si", "Si", "Si", "Si", "Rh", "Rh", "Rh", "Rh", "Si", "Rh", "Rh", "Rh", "Rh", "Rh", "Rh", "Rh", "Rh", "Rh", "Rh", "Rh", "Rh", "Rh", "Rh", "Rh", "Rh", "Rh", "Rh", "Rh", "Rh", "Rh"], "cartesian_positions_angstrom": [[2.759, 0.599, -14.604], [0.328, 5.565, -14.59], [4.061, 4.273, -14.553], [5.197, 1.876, -14.557], [1.547, 3.082, -14.441], [4.619, 0.003, -12.838], [1.538, 0.014, -12.653], [0.103, 4.322, -12.17], [2.982, 1.841, -12.167], [2.948, 4.377, -12.119], [0.119, 1.798, -12.109], [4.619, 1.548, -10.437], [4.613, 4.612, -10.443], [1.521, 4.584, -10.321], [1.559, 1.579, -10.321], [4.618, 6.158, -9.322], [1.539, 0.003, -9.274], [4.617, 3.081, -9.279], [1.539, 3.081, -9.192], [6.143, 0.005, -8.194], [3.092, 6.155, -8.194], [6.137, 3.079, -8.159], [3.097, 3.082, -8.159], [6.149, 4.629, -7.088], [3.086, 1.532, -7.088], [3.088, 4.627, -7.084], [6.147, 1.534, -7.085], [1.539, 4.623, -6.0], [1.539, 1.536, -6.0], [4.619, 4.625, -5.988], [4.617, 1.534, -5.988], [1.539, 0.001, -4.903], [1.539, 3.079, -4.909], [4.618, 0.001, -4.895], [4.618, 3.079, -4.903], [3.079, 3.079, -3.81], [3.079, 0.0, -3.81], [6.157, 3.079, -3.81], [6.157, 0.0, -3.81], [3.079, 4.618, -2.721], [3.079, 1.539, -2.721], [6.157, 4.618, -2.721], [6.157, 1.539, -2.721], [4.618, 1.539, -1.633], [4.618, 4.618, -1.633], [1.539, 1.539, -1.633], [1.539, 4.618, -1.633], [4.618, 3.079, -0.544], [4.618, 0.0, -0.544], [1.539, 3.079, -0.544], [1.539, 0.0, -0.544], [0.0, 0.0, 0.544], [0.0, 3.079, 0.544], [3.079, 0.0, 0.544], [3.079, 3.079, 0.544], [0.0, 1.539, 1.633], [0.0, 4.618, 1.633], [3.079, 1.539, 1.633], [3.079, 4.618, 1.633], [1.539, 4.618, 2.721], [1.539, 1.539, 2.721], [4.618, 4.618, 2.721], [4.618, 1.539, 2.721], [1.539, 0.0, 3.81], [1.539, 3.079, 3.81], [4.618, 0.0, 3.81], [4.618, 3.079, 3.81], [3.082, 3.078, 4.906], [3.084, -0.001, 4.898], [6.154, 3.079, 4.906], [6.152, 0.001, 4.898], [3.086, 1.53, 5.993], [6.151, 4.627, 5.994], [3.088, 4.624, 5.997], [6.149, 1.532, 5.996], [1.539, 4.637, 7.069], [1.542, 1.519, 7.068], [4.614, 1.526, 7.102], [4.622, 4.631, 7.103], [1.542, 3.077, 8.101], [1.541, 6.157, 8.188], [4.62, 3.078, 8.185], [4.618, 6.157, 8.231], [0.041, 3.055, 9.231], [3.043, 3.099, 9.23], [3.071, 0.001, 9.351], [0.009, 6.161, 9.349], [2.844, 1.667, 11.022], [0.257, 4.496, 11.016], [0.306, 1.64, 11.084], [2.78, 4.513, 11.082], [4.63, 3.087, 11.564], [4.622, 6.142, 11.744], [1.538, 3.057, 13.345], [0.345, 5.577, 13.473], [2.73, 0.541, 13.465], [4.03, 4.286, 13.513], [5.2, 1.842, 13.5], [5.872, 3.698, 15.297], [3.358, 2.427, 15.294], [0.934, 1.24, 15.293], [4.615, 6.15, 15.304], [2.129, 4.883, 15.291], [3.991, 4.279, 17.148], [1.519, 3.065, 17.164], [5.249, 1.855, 17.155], [2.775, 0.584, 17.149], [0.314, 5.538, 17.152], [2.137, 4.94, 19.018], [5.824, 3.709, 19.014], [3.386, 2.439, 19.005], [0.941, 1.197, 19.005], [4.634, 6.122, 19.019]]}}], "notes_on_the_results": {"notes": ["the search could add or remove atoms at the chemical potentials given, as if from a reservoir, and the interface energy includes what that gained; had the two crystals been their only source, with pure elements left over, the same cells would give 0.89 J/m², or less if those elements reacted in turn"]}, "run_times": ["structure search with the learned potential PET-MAD, 2 runs (113 to 174 atoms): 722 to 950 s each on 16 vCPUs (AMD EPYC).", "r²SCAN relaxation in our DFT code (113 atoms): 55 s on 16 vCPUs (Intel Xeon).", "r²SCAN single point in our DFT code (113 atoms): 300 s on 16 vCPUs (AMD EPYC)."]}